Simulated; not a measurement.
{"formula": "FrGaSeS", "space_group": "P-1", "property": "electric field gradients and quadrupole couplings", "method": {"name": "r²SCAN+rVV10", "program": "dft", "known_error": "In our tests on 74 crystals, 83 quadrupole couplings of various elements lay typically 10% from the measured ones, and within 25% four times in five, though small ones can be far off."}, "notes": ["The gradients are for atoms at rest. Vzz is the tensor's principal value of largest size. A coupling is the size of eQVzz/h, for the isotope's tabulated quadrupole moment Q (Stone, IAEA, INDC(NDS)-0833, 2021).", "We haven't compared a gradient at Fr with measurement, so the known error doesn't cover it.", "The values leave out spin–orbit coupling.", "The remaining notes are on the crystal's structure and ground state.", "Nearly all the compounds of Fr from which the hull is built are copies of like elements' compounds, so a missing competing phase is likelier than usual.", "The gap in r²SCAN+rVV10 is typically 20 to 30% too narrow, by our tests."], "structure": {"cell": {"a": 6.047, "b": 7.338, "c": 7.382, "alpha": 118.55, "beta": 105.81, "gamma": 98.01}, "sites": [["Fr", "2i", 0.2294, 0.1638, 0.371], ["Ga", "2i", 0.2447, 0.5011, 0.9971], ["Se", "2i", 0.4329, 0.2216, 0.9502], ["S", "2i", 0.1176, 0.6095, 0.2873]], "relaxed_in": "r²SCAN+rVV10", "starting_structure": "a guess, made by putting other elements into another crystal's structure, with its cell estimated from like compounds, by learned potentials and a fit to DFT's volumes"}, "values": {"sites": {"Fr": {"Vzz_1e21_V_per_m2": 14.6, "asymmetry": 0.28}, "Ga": {"Vzz_1e21_V_per_m2": -1.3, "asymmetry": 0.73, "Vzz_axis": "at 46° to its shortest bond (to S)", "isotope": "69Ga", "quadrupole_coupling_size_MHz": 5.35, "highest_NQR_line_MHz": 2.9}, "Se": {"Vzz_1e21_V_per_m2": -22.5, "asymmetry": 0.32}, "S": {"Vzz_1e21_V_per_m2": -9.87, "asymmetry": 0.4, "isotope": "33S", "quadrupole_coupling_size_MHz": 16.6, "highest_NQR_line_MHz": 8.5}}}, "ground_state": {"method": "r²SCAN+rVV10", "program": "dft", "energy_above_hull_meV_per_atom": 0, "magnetic_order": "none"}, "notes_on_the_results": {"notes": ["By Löwdin's projections, Ga's p orbital along the axis of Vzz holds 0.54 electrons, and the two across it 0.61 each on average. These counts move charge from anions to cations, so they compare only between sites with like neighbours, and to about 0.03 electron. In our tests an imbalance of under 0.2 electron followed the gradient poorly."]}, "run_times": {"this_property": ["r²SCAN+rVV10 single point with electric field gradients (8 atoms, 150 k-points): 14 s on 16 vCPUs (AMD EPYC).", "r²SCAN+rVV10 single point (8 atoms, 150 k-points): 20 s on 16 vCPUs (Intel Xeon).", "Together these used 9.1 vCPU-minutes."]}}